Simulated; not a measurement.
{"what": "Modifying a surface, as before an etch: added O, on bare Cu(111)", "coverage": "12 O atoms in the cell, which is 18.2 per nm², or 1 for each (1×1) cell of the unreconstructed face", "series": "The coverage changes, through 1, 3, 4, 6, 9, 12 and 18 in the cell.", "method": "Plane-wave PAW DFT in our DFT code, with a smooth cutoff centred on 570 eV, a shifted 4×4 mesh, a dipole correction, and Gaussian smearing of 0.2 eV, extrapolated to zero. Slabs and gases were relaxed in r²SCAN+rVV10. RPBE and rev-vdW-DF2 are single points on the r²SCAN+rVV10 structures and lattice, and of those only rev-vdW-DF2 has dispersion. The cell keeps the untreated lattice, so a modified layer can be strained. Energies have no zero-point, thermal or spin–orbit terms, and none is a barrier. Each slab's energy had a search for lower electronic states, spin-polarised ones included. Each gas is the lowest of a few shapes, in each functional's own lowest spin, which needn't be the measured ground state.", "starting_surface": "Cu₆₀, over 65.9 Å². The slab was cut from the bulk crystal, with 5 atomic layers. The lowest 2 are held at the bulk's places.", "search": "Basin hopping with short anneals, on the learned potentials PET-MAD-XS and PET-MAD-S (1.6), which have no spin, tried 18,353 structures, with the added atoms on the surface, in its bonds and beneath it. From the lowest, 400 more were tried on another learned potential. The lowest structures on like materials, at a lower coverage (repeated at other sites) and with other added elements were also tried here, first on a learned potential. The surface's own atoms could move, but none was added or lost. A structure didn't count if a molecule had come off, if two like added atoms had bonded, if one lay among the held atoms, or if it stood over 6 Å above the starting top. DFT calculated 20 of them and relaxed 12, with PET-MAD-S choosing the optimiser's steps. DFT ranked them without spin, apart from the few that had a search for lower states, and then tried 18 of the others again with spin. The lowest in this cell needn't be the real surface's form, nor one that it can reach.", "known_errors": "This kind's check against measurements passed for structures, and missed for energies and levels. In r²SCAN+rVV10, 25 bond lengths of adatoms on metals, Si and Ge were off by a mean 1.3% (0.03 Å), and the commonest site was right in all 30 layers, though for I on Ni(100) the lowest structure was a rebuilt one, and not the measured overlayer. It overbound H, O, Cl and I on metals by a mean 12% of the bond to the free atom (0.41 eV in 14 cases, against a mark of 8%), and by 28% in the four with a halogen. On those 14, rev-vdW-DF2 erred by 12% and RPBE by 5%. They take the lowest calculated coverage, which can be below the measured one. In r²SCAN+rVV10, eight changes of a work function, ionisation energy or electron affinity were off by a mean 38% (0.51 eV, against a mark of 25%), and 11 of 12 measured signs were right. The largest error was 87% (2.6 eV), for O on diamond, where the search found a rebuilt layer that the real surface needn't have. Against nine measured enthalpies of reactions among main-group gases, the bare electronic energies were off by a mean 2% (0.16 eV) in r²SCAN+rVV10, 8% in RPBE, 5% in rev-vdW-DF2 and 2% in HSE06. Against four of tungsten's fluorides, which also lack spin–orbit coupling, r²SCAN+rVV10 overbound by a mean 7% (0.9 eV). Removal energies haven't been checked against measurements, and aren't etch rates. They can jump by several eV between coverages, with how well the hole heals. Of about 1,600 whose remaining atoms another calculation also reached, a fifth were over 10% lower with the rest in its lowest known form. RPBE's removal energies can be far below the others'. In one test each on Si, TiN and HfO₂, relaxing the slabs in RPBE at its own volume raised them by 1, 5 and 19% (up to 0.65 eV), which closed under a fifth of that difference. A second search, twice as hard and from another seed, ended over 0.05 eV a cell above or below the first in 3 of 78 plain overlayers, and in 33 of 76 rebuilt layers. Those 33 differed by a median 3% of the mean reaction energy (0.04 eV), and four by over 10%. On the same structures and one k-point, VASP differed from our DFT code by a mean 0.7% in both 173 reaction energies (0.01 eV) and 100 removal energies (0.03 eV). Lower structures can still have been missed. A rebuilt layer's shift of levels depends on the structure that its search ended in, which all the methods share. In 76 such layers a second search moved it by a mean 22% (0.24 eV) in r²SCAN+rVV10, and by up to 2 eV, with a change of sign. It moved 78 plain overlayers' shifts by a mean 4%, and seven of those by 0.05 to 0.5 eV.", "doubts": ["Some of these results are doubtful; see the notes after them."], "lowest_structure_in_r²SCAN+rVV10": "Back bonds broken in the cell: 45. Added atoms that lie beneath a neighbour: 11. Atoms other than H, N, O, S and halogens that lie over 1.2 Å from the starting places that they best match: 8 Cu (up to 3.4 Å; 4 lifted by over 1.5 Å, and at most 2.9). With so many moved, another matching of the atoms could give far fewer broken and new bonds. New bonds among the surface's own atoms: 5 Cu–Cu.", "reaction_energies_eV (negative is downhill)": [{"reaction": "1/2 O₂(g) → O(surface)", "mean_from_the_starting_surface": {"r²SCAN+rVV10": -1.54, "RPBE": -0.89, "rev-vdW-DF2": -1.38}, "methods_on_its_sign": "they agree", "mean_from_9_to_12_in_the_cell": {"r²SCAN+rVV10": -1.33, "RPBE": -0.61, "rev-vdW-DF2": -1.12}}, {"reaction": "O(g) → O(surface)", "mean_from_the_starting_surface": {"r²SCAN+rVV10": -4.38, "RPBE": -3.78, "rev-vdW-DF2": -4.46}, "methods_on_its_sign": "they agree"}, {"reaction": "H₂O(g) → O(surface) + H₂(g)", "mean_from_the_starting_surface": {"r²SCAN+rVV10": 0.94, "RPBE": 1.47, "rev-vdW-DF2": 1.04}, "methods_on_its_sign": "they agree"}], "taking_off_an_atom": {"about": "The energy to take one atom of the surface into the gas, alone or with ligands from within 5 Å. PET-MAD-S ranked up to 12 unlike atoms that have enough within that reach, mostly with only their own and the nearest others, and DFT relaxed what the easiest of those left behind. That had no further search, so each value is an upper bound on its reaction's energy in this cell. A lone atom was taken from a modified site. Bonds and moves are net changes, since a like atom can drop into the hole. Only these products were tried.", "from_this_surface": [{"leaves_as": "Cu(g)", "its_unpaired_electrons_in_r²SCAN+rVV10": 1, "energy_eV": {"r²SCAN+rVV10": 4.51, "RPBE": 2.97, "rev-vdW-DF2": 3.79}, "methods_on_the_sign": "they agree", "bonds_cut": {"Cu–O": 2, "Cu–Cu": 4}, "net_bonds_gained_by_the_rest": {"Cu–O": 1, "Cu–Cu": -3}, "atoms_tried": 11, "largest_move_of_the_rest_Å": 0.86, "doubts": ["Some of these results are doubtful; see the notes after them."], "notes_on_the_results": {"doubts": ["It's magnetic in r²SCAN+rVV10 (3.2 μB over all atoms) but hardly or not at all in RPBE, so that may be r²SCAN's known excess of magnetism.", "In RPBE the program warned of: unconfirmed state."]}}, {"leaves_as": "CuO(g)", "its_unpaired_electrons_in_r²SCAN+rVV10": 1, "energy_eV": {"r²SCAN+rVV10": 6.15, "RPBE": 3.84, "rev-vdW-DF2": 5.29}, "methods_on_the_sign": "they agree", "bonds_cut": {"Cu–Cu": 2, "Cu–O": 6}, "its_ligands": "It had 1 of its 1 ligand already.", "atoms_tried": 11, "largest_move_of_the_rest_Å": 0.76, "doubts": ["Some of these results are doubtful; see the notes after them."], "notes_on_the_results": {"doubts": ["It's magnetic in r²SCAN+rVV10 (3.0 μB over all atoms) but hardly or not at all in RPBE, so that may be r²SCAN's known excess of magnetism.", "In RPBE the program warned of: unconfirmed state.", "In rev-vdW-DF2 the program warned of: unconfirmed state."]}}], "from_the_starting_surface": [{"leaves_as": "Cu(g)", "its_unpaired_electrons_in_r²SCAN+rVV10": 1, "energy_eV": {"r²SCAN+rVV10": 5.08, "RPBE": 3.77, "rev-vdW-DF2": 4.41}, "methods_on_the_sign": "they agree", "bonds_cut": {"Cu–Cu": 9}, "atoms_tried": 1, "largest_move_of_the_rest_Å": 0.04}]}, "the_modified_layer": {"about": "All in r²SCAN+rVV10, as means over each group. For the surface's own atoms, two numbers are the values before and after the modification. Bonds are judged by distance. A back bond joins two of the starting surface's atoms, other than H and terminal groups, and counts as broken once it's 25% longer or another atom has gone into it. ICOHP (more negative for a stronger covalent bond, and not a bond energy) and the bond order ICOBI come from our DFT code's own, still provisional projection, and compare only between bonds of the same elements. Bader's charges are left out where their basins are in doubt. Löwdin's depend on the projection, and show only trends.", "added_atoms": [{"atoms": "9 O, bonded to 4 Cu, with at least one of those over 0.6 Å above it", "height_over_those_Å": 0.25, "Bader_charge_e": -1.1, "Löwdin_charge_e": -1.02, "O–Cu": {"length_Å": 1.918, "range_Å": [1.79, 2.26], "ICOHP_eV": -2.32, "ICOBI": 0.29}}, {"atoms": "2 O, bonded to 5 Cu, with at least one of those over 0.6 Å above it", "height_over_those_Å": 0.34, "Bader_charge_e": -1.11, "Löwdin_charge_e": -1.05, "O–Cu": {"length_Å": 2.049, "range_Å": [1.93, 2.37], "ICOHP_eV": -1.6, "ICOBI": 0.2}}, {"atoms": "1 O, bonded to 3 Cu", "height_over_those_Å": 0.9, "Bader_charge_e": -1.07, "Löwdin_charge_e": -0.99, "O–Cu": {"length_Å": 1.814, "ICOHP_eV": -3.17, "ICOBI": 0.43}}], "lowest_and_highest_added_atom_over_the_starting_top_Å": [-0.84, 3.81], "mean_distance_to_the_nearest_like_added_atom_Å": {"O": 2.73}, "the_surface's_atoms": [{"atoms": "7 Cu, bonded to 1 O of the added atoms", "rise_Å": -0.05, "Bader_charge_e": [0.02, 0.23], "change_of_Löwdin_charge_e": 0.18, "back_bonds_an_atom": {"before": 12.0, "kept": 9.9, "broken": 2.1}, "kept_back_bonds": {"to": "Cu", "length_Å": [2.515, 2.541], "ICOHP_eV": [-0.83, -0.78], "ICOBI": [0.102, 0.105]}}, {"atoms": "6 Cu, bonded to 2 O of the added atoms", "rise_Å": 0.24, "Bader_charge_e": [0.0, 0.5], "change_of_Löwdin_charge_e": 0.38, "back_bonds_an_atom": {"before": 10.5, "kept": 7.7, "broken": 2.8, "new": {"Cu": 0.3}}, "kept_back_bonds": {"to": "Cu", "length_Å": [2.514, 2.659], "ICOHP_eV": [-0.84, -0.57], "ICOBI": [0.11, 0.079]}}, {"atoms": "2 lifted Cu, bonded to 2 O of the added atoms", "rise_Å": 2.93, "Bader_charge_e": [-0.03, 0.67], "change_of_Löwdin_charge_e": 0.55, "size_of_the_Hirshfeld_moment_μB": [0, 0.12], "back_bonds_an_atom": {"before": 9.0, "kept": 3.5, "broken": 5.5, "new": {"Cu": 1.0}}, "kept_back_bonds": {"to": "Cu", "length_Å": [2.518, 2.73], "ICOHP_eV": [-0.92, -0.38], "ICOBI": [0.134, 0.075]}}, {"atoms": "4 Cu, bonded to 3 O of the added atoms", "rise_Å": 1.09, "Bader_charge_e": [-0.01, 0.84], "change_of_Löwdin_charge_e": 0.7, "size_of_the_Hirshfeld_moment_μB": [0, 0.26], "back_bonds_an_atom": {"before": 9.8, "kept": 4.0, "broken": 5.8, "new": {"Cu": 0.8}}, "kept_back_bonds": {"to": "Cu", "length_Å": [2.515, 2.769], "ICOHP_eV": [-0.87, -0.41], "ICOBI": [0.12, 0.068]}}, {"atoms": "2 lifted Cu, bonded to 3 O of the added atoms", "rise_Å": 2.44, "Bader_charge_e": [-0.03, 0.8], "change_of_Löwdin_charge_e": 0.65, "size_of_the_Hirshfeld_moment_μB": [0, 0.16], "back_bonds_an_atom": {"before": 9.0, "kept": 2.5, "broken": 6.5, "new": {"Cu": 1.5}}, "kept_back_bonds": {"to": "Cu", "length_Å": [2.515, 2.765], "ICOHP_eV": [-0.88, -0.35], "ICOBI": [0.127, 0.062]}}, {"atoms": "2 Cu, bonded to 4 O of the added atoms", "rise_Å": 0.53, "Bader_charge_e": [-0.03, 1.07], "change_of_Löwdin_charge_e": 0.9, "size_of_the_Hirshfeld_moment_μB": [0, 0.45], "back_bonds_an_atom": {"before": 9.0, "kept": 6.0, "broken": 3.0}, "kept_back_bonds": {"to": "Cu", "length_Å": [2.513, 2.893], "ICOHP_eV": [-0.87, -0.15], "ICOBI": [0.126, 0.024]}}], "broken_back_bonds_in_the_cell": 45, "the_cell's_net_and_summed_absolute_moments_μB": {"after": [2.52, 3.4]}}, "levels_eV": {"work_function_before_and_after": {"r²SCAN+rVV10": [4.95, 5.1], "RPBE": [4.66, 4.81], "rev-vdW-DF2": [5.06, 5.27]}, "its_change": {"r²SCAN+rVV10": 0.16, "RPBE": 0.15, "rev-vdW-DF2": 0.21}}, "other_structures": {"others_that_r²SCAN+rVV10_relaxed_to_within_0.01_to_0.2_eV_a_cell": 5, "some_with_other_sites_or_bonds (which needn't be the next lowest)": [{"r²SCAN+rVV10_energy_above_this_one_eV_a_cell": 0.14, "added_atoms": "5 O bonded to 3 Cu; 5 O bonded to 4 Cu, with at least one of those over 0.6 Å above it; 2 O bonded to 5 Cu, with at least one of those over 0.6 Å above it. Broken bonds of the surface's own: 41. New ones: 3."}]}, "structure": {"about": "Relaxed in r²SCAN+rVV10, in Cartesian Å, and without its 36 deepest atoms.", "cell": [[8.721, 0.0, 0.0], [-4.36, 7.553, 0.0], [0.0, 0.0, 28.0]], "added": ["O 0.70 6.77 14.01", "O -1.99 5.06 12.29", "O 3.51 5.46 12.09", "O 5.34 2.34 12.08", "O 6.55 0.14 11.49", "O 2.42 0.69 10.44", "O 0.81 3.86 10.16", "O 5.19 6.00 9.95", "O -1.92 3.54 9.76", "O 8.10 0.94 9.63", "O -0.52 6.22 9.43", "O 4.31 2.44 9.36"], "others": ["Cu 2.08 5.97 13.13", "Cu -0.61 5.92 13.12", "Cu 5.19 0.78 13.08", "Cu 4.71 4.06 12.18", "Cu -2.16 6.60 11.25", "Cu 3.86 1.62 11.16", "Cu -0.72 4.36 11.11", "Cu 2.28 4.59 10.99", "Cu 3.71 6.87 10.74", "Cu 6.69 1.87 10.71", "Cu 0.84 6.92 10.48", "Cu 1.43 2.17 10.34", "Cu 4.83 4.20 9.57", "Cu 2.86 0.05 8.36", "Cu -1.46 4.96 8.18", "Cu 0.77 3.78 8.17", "Cu 2.94 5.04 8.16", "Cu 2.87 7.54 8.13", "Cu 0.71 1.25 8.13", "Cu 7.24 2.55 8.12", "Cu 5.10 1.26 8.10", "Cu 2.90 2.56 8.10", "Cu 5.08 6.28 8.07", "Cu 0.80 6.29 8.05"]}, "second_code": {"method": "r²SCAN+rVV10 single points on the same structures, in our DFT code and in VASP (600 eV), in eV. Both use one k-point, so they compare the codes and aren't converged values.", "1/2 O₂(g) → O(surface)": {"our DFT code": -1.59, "VASP": -1.59}}, "notes_on_the_results": {"doubts": ["It's magnetic in r²SCAN+rVV10 (3.4 μB over all atoms) but hardly or not at all in RPBE, so that may be r²SCAN's known excess of magnetism."]}, "run_times": ["r²SCAN+rVV10 relaxation of the starting surface in our DFT code, with other functionals' single points (60 atoms): 831 s on 16 vCPUs (AMD EPYC).", "r²SCAN+rVV10 relaxations of a gas in our DFT code, with other functionals' single points, 6 runs (1 to 3 atoms): 29 to 800 s each on 8 vCPUs (AMD EPYC).", "relaxations with the treatment undone, on the learned potential PET-MAD-S (1.6): 35 s on 32 vCPUs (AMD EPYC).", "r²SCAN+rVV10 relaxations of the surfaces that products leave behind, in our DFT code, with other functionals' single points, 2 runs (59 to 71 atoms): 465 to 4,229 s each on 32 vCPUs (AMD EPYC).", "basin hopping on the learned potentials PET-MAD-XS and PET-MAD-S (1.6), 2 runs (72 atoms): 1,734 to 1,793 s each on 16 vCPUs (AMD EPYC).", "relaxations with a learned potential, and not DFT, 5 runs (72 atoms): 2 to 45 s each on one shared H100.", "r²SCAN+rVV10 relaxations of a coverage's candidates in our DFT code, with other functionals' single points, 2 runs (72 atoms): 4,960 to 7,322 s each on 32 vCPUs (AMD EPYC).", "single point with r²SCAN+rVV10 in our DFT code, 2 runs (60 to 72 atoms): 104 to 354 s each on 16 vCPUs (AMD EPYC)."]}